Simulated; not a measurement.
{"formula": "Ga7AlAs8", "space_group": "F-43m", "property": "a dopant's or impurity's charge states, levels and formation energy", "of": {"defect": "Ce on Al's site"}, "series": ["Guests on Al's site in Ga7AlAs8 (F-43m)", "Ce on Al's site in different crystals"], "results": {"r²SCAN": {"method": {"name": "r²SCAN supercell at one k-point, searched from several starting structures in PBEsol, corrected for its size, and set against HSE06's band edges, with the energies of the states that are stable or nearly so from a larger supercell of 128 atoms at four k-points", "program": "VASP 6.6.1 for the supercells and the alignment of the band edges, and our DFT code for the host's permittivities, gap in HSE06 and competing phases, with our own scripts for the search, the relaxations and the size correction", "known_error": "Levels of a 4f shell weren't checked against measurement. In r²SCAN, Eu's lay 1.1 and 2.9 eV nearer the valence band, in two crystals, than an empirical model of spectra puts them. Formation energies were checked only for 8 interstitial 3d metals in Si, and were 0.43 eV (16%) from measured ones on average, and mostly too low.", "formation_energies": "They are VASP's, all lowered by 0.09 eV, which is our DFT code's difference from it on single points at a charge of 0, each with its own elements. That is because VASP's PAW files here are lighter."}, "values": {"host_band_gap_in_HSE06_eV": 1.48, "stable_charges": [1, 0], "transition_levels": [{"charges": "+1/0", "above_valence_band_eV": 0.31, "below_conduction_band_eV": 1.17}], "formation_energy_with_fermi_level_at_valence_band_top_eV": {"+1": 2.58, "0": 2.89}, "formation_energy_with_fermi_level_in_mid_gap_eV": 2.89, "growth_for_these_energies": {"favours_the_defect": "most", "chemical_potentials_from_elements_at_0_K_eV": {"Ce": -2.63, "Al": -0.34}, "in_equilibrium_with": ["solid AlAs from the Materials Project", "solid CeAs from the Materials Project"]}, "unpaired_electrons": {"+1": 0, "0": 1}, "capture_of_a_carrier": {"check_of_the_relaxation_energy": {"method": "r²SCAN in VASP, on its own structures, corrected for each cell's size", "in_the_first_supercell_at_one_k_point_eV": 0.06, "in_128_atoms_with_four_k_points_eV": 0.12}, "doubt": "In r²SCAN a larger supercell with four k-points makes the relaxation energy 100% higher. Neither cell's value is known to be right. This capture's own is the first cell's, so it and the distance, Huang–Rhys factor, barrier and emission that go with it can't be trusted. The zero-phonon line doesn't depend on it.", "charge_before": 1, "captures": "electron", "zero_phonon_line_eV": 1.17, "relaxation_energy_eV": 0.06, "mean_phonon_energy_meV": null, "huang_rhys_factor": null, "classical_barrier_to_nonradiative_capture_eV": null, "emission_peak_if_radiative_eV": null, "emission_width_at_300_K_eV": null}}, "bader_charges": {"method": "Bader's partition of r²SCAN's density in our DFT code, on VASP's structures and spins, in units of e. They are usually much smaller than formal charges.", "by_the_cell's_charge": {"+1": {"guest": 1.61, "atom_that_it_replaces": 2.1, "nearest_neighbours": [{"element": "Ga", "count": 3, "mean_charge": 0.67, "in_the_perfect_crystal": 0.77}, {"element": "As", "count": 3, "mean_charge": -0.86, "in_the_perfect_crystal": -1.11}]}, "0": {"guest": 1.55, "atom_that_it_replaces": 2.1, "nearest_neighbours": [{"element": "Ga", "count": 3, "mean_charge": 0.69, "in_the_perfect_crystal": 0.77}, {"element": "As", "count": 4, "mean_charge": -0.89, "in_the_perfect_crystal": -1.11}]}}}, "second_code": {"method": "Our DFT code repeated the stable states in r²SCAN as single points on VASP's structures and spins, with its own PAW files and its own energies of the elements. It then searched each for a lower electronic state, with the spin free and the atoms held. The structures, the band edges, any change in a larger supercell and any hydrogen-like estimate are taken from the first calculation, so those aren't checked.", "levels_above_valence_band": {"(+1/0)": {"VASP_eV": 0.31, "dft_eV": 0.23, "difference_as_percent_of_the_gap": -5.5}}, "formation_energy_from_the_elements_in_mid_gap": {"VASP_eV": 0.69, "dft_eV": 0.6, "difference_as_percent": -12.5}, "search_by_charge": {"+1": "It found no state more than 0.05 eV lower.", "0": "It found no state more than 0.05 eV lower."}}, "g0w0": {"method": "Our DFT code ran G₀W₀ from r²SCAN, without spin–orbit coupling, on the host's own cell, with a k-mesh of 2×2×2, and on the defect's closed shells, with the supercell's 64 sites and one k-point. A closed shell's quasiparticle gives the level with the atoms held, and our own code corrects that for the cell's size, taking its charge as a point. VASP's energy of the relaxation that follows is added where an electron leaves, and subtracted where one arrives. A level that takes several electrons at once is the mean of its steps. These levels weren't converged in the cell's size or checked against measurements, and a d or f level can depend strongly on the functional from which G₀W₀ starts.", "host's_gap_eV": 1.55, "levels": {"(+1/0)": {"r²SCAN's_level_as_percent_of_HSE06's_gap": 21, "doubt": "Our DFT code warned of this quasiparticle, or it mixes several of r²SCAN's orbitals.", "G₀W₀'s_level_above_its_valence_band_eV": 0.55, "as_percent_of_its_gap": 35, "steps": [{"from_charge": 1, "to_charge": 0, "G₀W₀'s_level_with_the_atoms_held_eV": 0.6, "r²SCAN's_relaxation_energy_eV": 0.06, "change_in_a_larger_supercell_eV": 0.01}]}}}}, "HSE06": {"method": {"name": "HSE06 supercell at one k-point, with the atoms relaxed from where r²SCAN left them after a search in PBEsol, and corrected for its size, with r²SCAN's changes of energy in a larger supercell of 128 atoms at four k-points", "program": "Our DFT code, after the semilocal runs in VASP 6.6.1, with our own scripts for the search, the relaxations and the size correction", "known_error": "Levels of a 4f shell weren't checked against measurement. In r²SCAN, Eu's lay 1.1 and 2.9 eV nearer the valence band, in two crystals, than an empirical model of spectra puts them."}, "values": {"host_band_gap_eV": 1.48, "stable_charges": [0], "transition_levels": []}}, "DD-RSH-CAM": {"method": {"name": "DD-RSH-CAM supercell at one k-point, with the atoms relaxed from where r²SCAN left them after a search in PBEsol, and corrected for its size, with r²SCAN's changes of energy in a larger supercell of 128 atoms at four k-points", "program": "Our DFT code, after the semilocal runs in VASP 6.6.1, with our own scripts for the search, the relaxations and the size correction", "known_error": "Levels of a 4f shell weren't checked against measurement. In r²SCAN, Eu's lay 1.1 and 2.9 eV nearer the valence band, in two crystals, than an empirical model of spectra puts them."}, "values": {"host_band_gap_eV": 1.71, "stable_charges": [0], "transition_levels": []}}}, "formation_energy_from_the_elements_in_mid_gap": {"about": "The guest comes from its element at 0 K, and any atom that it replaces returns to its own, so no compound limits their chemical potentials. The Fermi level is in the middle of HSE06's gap, and each method has its own lowest charge there. The elements have r²SCAN's structures and magnetic orders in each method, but for weak moments and moves worth under 0.05 eV, and any change that r²SCAN found in a larger supercell is added in each. Unless it's noted otherwise, the r²SCAN and rev-vdW-DF2 values are VASP's, shifted by our DFT code's difference from it on single points in r²SCAN. The HSE06 value comes from the same code and supercells as its levels, with no dispersion forces. The rev-vdW-DF2 value comes from single points in VASP on r²SCAN's structures and spins, at each charge within 0.5 eV of the lowest in r²SCAN. HSE06's and rev-vdW-DF2's formation energies haven't been checked against measurements. HSE06's value rests on elemental Ce, and a hybrid is poorly suited to a metal with partly filled d bands.", "r²SCAN": {"program": "VASP, shifted towards our DFT code", "charge": 0, "energy_eV": 0.6}, "HSE06": {"program": "our DFT code", "charge": 0, "energy_eV": -0.11, "by_charge_with_fermi_level_at_valence_band_top_eV": {"0": -0.11}}, "rev-vdW-DF2": {"program": "VASP, shifted towards our DFT code", "charge": 0, "energy_eV": 1.04}, "agreement": {"on_the_sign": "they disagree", "spread_eV": 1.15, "spread_as_percent_of_the_mean_size": 197}}, "explaining_quantities": {"about": "These are for the first supercell, and the charges that came out stable, except those whose energy is only an estimate. Each functional relaxes from the last one's structure, and stops once it's predicted to gain under 8 meV more (16 in r²SCAN, after its first step), so distances may be a few hundredths of an Å off its own minimum, or still the last one's. One k-point can split bonds that should be equal, by as much as 6% for a soft centre in a narrow gap, and so a splitting of that size doesn't show a real distortion. A guest's move off its site may be false too. Orbitals are Kohn–Sham ones at the supercell's one k-point, which misses the band edges, and count from that functional's own valence-band top with no correction for the cell's charge, so they aren't transition levels. The nearest atoms needn't all be bonded.", "host_band_edges_on_r²SCAN's_structure_with_the_mean_potentials_aligned": {"r²SCAN": {"valence_band_top_eV": 0.0, "conduction_band_bottom_eV": 1.06}, "HSE06": {"valence_band_top_eV": -0.17, "conduction_band_bottom_eV": 1.31}}, "host_static_permittivity_in_r²SCAN_principal_values": [13.1, 13.1, 13.1], "r²SCAN": {"moments_and_shares": "within VASP's atomic spheres", "nearest_atoms_of_the_replaced_atom_Å": {"As": [2.45, 2.45, 2.45, 2.45]}, "by_charge": {"+1": {"nearest_atoms_Å": {"As": [2.7, 2.7, 2.7, 3.33], "Ga": [3.17, 3.17, 3.17]}, "guest_off_its_site_Å": 1.33, "largest_move_of_a_host_atom_Å": 0.45, "the_cell's_moment_μB": 0, "highest_filled_orbital": {"eV": -0.22, "percent_on_the_guest": 11}, "lowest_empty_orbital": {"eV": 0.37, "percent_on_the_guest": 94}}, "0": {"nearest_atoms_Å": {"As": [2.74, 2.74, 2.74, 3.22], "Ga": [3.26, 3.26, 3.27]}, "guest_off_its_site_Å": 1.17, "largest_move_of_a_host_atom_Å": 0.4, "the_cell's_moment_μB": 1, "moment_on_the_guest_μB": 0.97, "highest_filled_orbital": {"percent_on_the_guest": 98}, "lowest_empty_orbital": {"eV": 1.5, "percent_on_the_guest": 34}}}}, "HSE06": {"moments_and_shares": "Hirshfeld's and Voronoi's, in our DFT code", "nearest_atoms_of_the_replaced_atom_Å": {"As": [2.45, 2.45, 2.45, 2.45]}, "by_charge": {"0": {"nearest_atoms_Å": {"As": [2.74, 2.75, 2.75, 3.18], "Ga": [3.28, 3.28, 3.29]}, "guest_off_its_site_Å": 1.13, "largest_move_of_a_host_atom_Å": 0.41, "the_cell's_moment_μB": 1, "moment_on_the_guest_μB": 1.01, "highest_filled_orbital": {"eV": -0.13, "percent_on_the_guest": 9}, "lowest_empty_orbital": {"eV": 1.95, "percent_on_the_guest": 1}}}}, "DD-RSH-CAM": {"moments_and_shares": "Hirshfeld's and Voronoi's, in our DFT code", "nearest_atoms_of_the_replaced_atom_Å": {"As": [2.44, 2.44, 2.44, 2.44]}, "by_charge": {"0": {"nearest_atoms_Å": {"As": [2.74, 2.75, 2.75, 3.13], "Ga": [3.31, 3.31, 3.31]}, "guest_off_its_site_Å": 1.1, "largest_move_of_a_host_atom_Å": 0.44, "the_cell's_moment_μB": 1, "moment_on_the_guest_μB": 1.01, "highest_filled_orbital": {"eV": -0.15, "percent_on_the_guest": 6}, "lowest_empty_orbital": {"eV": 2.07, "percent_on_the_guest": 1}}}}}, "structure": {"host": {"relaxed_in": "r²SCAN", "relaxed_by": "our DFT code", "cell": {"a": 11.34}, "sites": [["Ga", "4a", 0, 0, 0], ["Ga", "24g", 0.0002, 0.25, 0.25], ["Al", "4b", 0.5, 0.5, 0.5], ["As", "16e", 0.3751, 0.3751, 0.3751], ["As", "16e", 0.875, 0.875, 0.875]], "starting_structure": "an ordered model of a disordered alloy, made by putting other elements into a structure from the Materials Project or the Crystallography Open Database and relaxing it with the learned potential PET-OMat"}, "defect_in_r²SCAN": {"supercell_vectors_Å": [[0.0, 11.34, 0.0], [-11.34, 0.0, 0.0], [0.0, 0.0, 11.34]], "the_16_nearest_atoms_from_the_guest_by_charge_Å": {"+1": [["As", -0.76, -0.76, -2.48], ["As", -0.76, 2.48, 0.76], ["As", 2.48, -0.76, 0.76], ["Ga", 0.94, -2.14, 2.15], ["Ga", -2.14, -2.14, -0.93], ["Ga", -2.14, 0.94, 2.14], ["As", 1.92, 1.92, -1.92], ["As", -3.41, -0.6, 0.6], ["As", -0.6, -3.41, 0.6], ["As", -0.6, -0.6, 3.41], ["Ga", 0.81, -2.13, -3.72], ["Ga", -2.13, 0.81, -3.72], ["Ga", 3.72, -2.13, -0.81], ["Ga", 3.72, 0.81, 2.13], ["Ga", 0.81, 3.72, 2.13], ["Ga", -2.13, 3.72, -0.81]], "0": [["As", -0.89, -0.89, -2.43], ["As", -0.88, 2.43, 0.89], ["As", 2.43, -0.89, 0.89], ["As", 1.86, 1.86, -1.86], ["Ga", -2.23, -2.23, -0.83], ["Ga", -2.23, 0.84, 2.23], ["Ga", 0.84, -2.23, 2.23], ["As", -3.51, -0.7, 0.71], ["As", -0.7, -3.51, 0.71], ["As", -0.7, -0.7, 3.51], ["Ga", -2.23, 0.71, -3.63], ["Ga", 0.71, -2.23, -3.63], ["Ga", -2.23, 3.63, -0.7], ["Ga", 3.63, -2.23, -0.7], ["Ga", 0.71, 3.63, 2.24], ["Ga", 3.63, 0.7, 2.24]]}}}, "notes": {"on all the methods": ["Charges from +1 to −1 were calculated, in a supercell of 64 atoms whose images lie 11.3 Å apart. There, at one mean-value k-point, away from Γ, VASP relaxed 35 defect structures with PBEsol, and then, with r²SCAN, the best at each charge that the defect held. A relaxation stops, often at its first step in the second functional, once it is predicted to gain under 4 meV more in the first or 8 meV in the second (16 after its first step), and that gain is counted. One that runs out of steps may have up to 50 meV left. The size correction (after Kumagai and Oba) uses a static permittivity of 13.1. Of the structures in PBEsol, 24 began from random distortions, at charges of +1 and 0. Where PBEsol left other forms near the best there, the lowest few were relaxed in r²SCAN too. That stage found no clearly lower state that is counted.", "Only the nearest neighbours are listed, so longer bonds may be left out.", "Every value leaves out spin–orbit coupling, which in r²SCAN narrows the host's gap by 0.10 eV (10%).", "The host was relaxed with its symmetry kept. On a coarser k-mesh that both codes took, VASP's gap with the supercell's PAW files differs from our DFT code's in HSE06 by −0.015 eV (−1.0%), and in DD-RSH-CAM by −0.066 eV (−3.8%). The conduction-band bottom is set by our DFT code's gap, so depths below it from VASP's cells would change by as much against VASP's own.", "DD-RSH-CAM's share of exact exchange comes from the electronic permittivity in r²SCAN, and wasn't made self-consistent. Fitted to the screening in the random-phase approximation on r²SCAN's bands, its inverse range is 1.20 Å⁻¹.", "The search can still miss a lower structure. In 91 settled defects of a random sample, twelve further random starting structures at each charge that they held lowered the least energy at some Fermi level by over 0.1 eV in 11, in r²SCAN's first supercell. The median of those falls was 0.4 eV (17% of the gap), and the largest 1.9 eV. Counting unstable charges too, 27 of 424 states fell by over 0.1 eV. This record's values include no such further random structures.", "To scale any error here, 0.1 eV is 6.7% of this crystal's gap in HSE06. The tests and other runs of ours that the methods' notes cite mostly used earlier builds of the programs."], "on r²SCAN": ["Aligned by the mean electrostatic potential, HSE06's valence-band top lies 0.17 eV below r²SCAN's, and its conduction-band bottom 0.25 eV above r²SCAN's, whose gap is 1.06 eV with the supercell's settings. Unless it is said below, a deep level stays put while those edges move, so its depth changes by that edge's shift.", "With r²SCAN, VASP also relaxed the states that are stable or nearly so in a larger supercell, of 128 atoms whose images lie 16.0 Å apart, and corrected them likewise. That changed their energies by +0.12 eV at +1 and +0.13 eV at 0. In that cell they and the perfect crystal were last relaxed with four k-points in place of one, which by itself changed their energies by up to 0.04 eV. The results include those changes, while the structures and the relaxation that follows a capture are the first cell's. Any other charge takes the change of the nearest one that was repeated. Counting from the valence-band top, the first cell alone gave (+1/0) at 0.30 eV. A still larger cell might move the formation energy by up to as much again, either way.", "At a charge of +1, it has 3 As at 2.70 Å and 3 Ga at 3.17 Å, where Al had 4 As at 2.45 Å (of which 1 As is now 3.33 Å away), and lies 1.3 Å off the site. At a charge of 0, with one unpaired electron and 97% of the atoms' spin on one Ce, it has 4 As at 2.74 to 3.22 Å and 3 Ga at 3.26 Å, where Al had 4 As at 2.45 Å, and lies 1.2 Å off the site.", "These energies put the crystal 2 meV per atom above its competing phases of other formulas, which is within the functional's error, so it is taken as level with them, which narrows the chemical potentials' range or fixes them.", "At a charge of +1 the defect can capture an electron from the conduction-band bottom, which frees 1.17 eV. The atoms then move, by 2.3 amu^½ Å in mass-weighted distance, and give 0.06 eV to phonons. They relax too little within the cell for the phonons' energy to be told from noise. Any error in HSE06's gap passes into these energies. This isn't the light of a transition within Ce's own d or f shells, which wasn't calculated. In our tests of an earlier version of this method in GaN, emission peaks were 0.15 to 0.9 eV too low, or 4 to 26% of its gap. In r²SCAN a larger supercell with four k-points makes the relaxation energy 100% higher. Neither cell's value is known to be right. This capture's own is the first cell's, so it and the distance, Huang–Rhys factor, barrier and emission that go with it can't be trusted. The zero-phonon line doesn't depend on it.", "Where Ce has a partly filled d or f shell, its levels are less sure, since r²SCAN misplaces such a shell. Spin–orbit coupling is left out, though it is strong in the f shell of Ce.", "The chemical potentials rest on energies at 0 K in r²SCAN, by our DFT code, of the elements, the host and any competing phases, each relaxed within its symmetry and searched for lower magnetic states in small cells. Those phases were picked from lists of known and predicted crystals by earlier calculations and learned potentials' estimates, so one may have been missed. Unmeasured cells that seem to be only the host with a little of the guest weren't counted.", "The formation energy depends only on the difference between the two chemical potentials, and other pairs may give the same."], "on HSE06": ["Our DFT code then relaxed the perfect cell and two of the defect's structures in HSE06, on the same lattice. The perfect cell's atoms hardly moved. The valence-band top and the gap of 1.48 eV are HSE06's by our DFT code for the crystal's own cell, whose atoms were relaxed likewise, but on a k-mesh and with its symmetry kept. That hardly changed the gap.", "At each structure's end our DFT code searched for a lower electronic state, with the net spin free. The atoms were held in that search, so it can miss a state that is lower only once they have moved. At a charge of +1 the state that counts is that search's, with opposed moments and no net spin, and lies 0.30 eV below the state with no net spin from which the search began, which is part of its gain on relaxing.", "With r²SCAN, VASP also relaxed the states that are stable or nearly so in a larger supercell, of 128 atoms whose images lie 16.0 Å apart, and corrected them likewise. That changed their energies by +0.12 eV at +1 and +0.13 eV at 0. In that cell they and the perfect crystal were last relaxed with four k-points in place of one, which by itself changed their energies by up to 0.04 eV. HSE06 wasn't run in that cell, and its energies at those charges are given the same changes. Any other charge takes the change of the nearest one that was repeated.", "The defect is neutral at every Fermi level, with no level found in the gap. No positive state was found to be stable in the gap (though the crossing (+1/0) lies only 0.07 eV inside the valence band). No negative state was found to be stable in the gap.", "Counting from the valence-band top, the study from r²SCAN's energies, in the same gap, has (+1/0) at 0.31 eV.", "At a charge of 0, with one unpaired electron and 97% of the atoms' spin on one Ce, it has 4 As at 2.74 to 3.18 Å and 3 Ga at 3.28 Å, where Al had 4 As at 2.45 Å, and lies 1.1 Å off the site.", "The defect's own relaxation in HSE06 gained 0.35 eV at +1 and 0.01 eV at 0.", "Where Ce has a partly filled d or f shell, its levels are less sure, since its starting structures and spins come from semilocal functionals, and a hybrid too can misplace such a shell. Spin–orbit coupling is left out, though it is strong in the f shell of Ce."], "on DD-RSH-CAM": ["Our DFT code then relaxed the perfect cell and two of the defect's structures in DD-RSH-CAM, on the same lattice. The perfect cell's atoms moved by up to 0.01 Å, which gained 0.00 eV, and the defect's structures were given the same moves beforehand. The valence-band top and the gap of 1.71 eV are DD-RSH-CAM's by our DFT code for the crystal's own cell, whose atoms were relaxed likewise, but on a k-mesh and with its symmetry kept. That hardly changed the gap. DD-RSH-CAM's share of exact exchange falls from 100% at short range to 9% at long range, which is the inverse of the crystal's electronic permittivity, and is half way between at 0.4 Å.", "At each structure's end our DFT code searched for a lower electronic state, with the net spin free. The atoms were held in that search, so it can miss a state that is lower only once they have moved. At a charge of +1 the state that counts is that search's, with two unpaired electrons, and lies 0.41 eV below the state with no net spin from which the search began, which is part of its gain on relaxing.", "With r²SCAN, VASP also relaxed the states that are stable or nearly so in a larger supercell, of 128 atoms whose images lie 16.0 Å apart, and corrected them likewise. That changed their energies by +0.12 eV at +1 and +0.13 eV at 0. In that cell they and the perfect crystal were last relaxed with four k-points in place of one, which by itself changed their energies by up to 0.04 eV. DD-RSH-CAM wasn't run in that cell, and its energies at those charges are given the same changes. Any other charge takes the change of the nearest one that was repeated.", "The defect is neutral at every Fermi level, with no level found in the gap. No positive state was found to be stable in the gap (though the crossing (+1/0) lies only 0.01 eV inside the valence band). No negative state was found to be stable in the gap.", "Counting from the valence-band top, the study from r²SCAN's energies, in HSE06's gap of 1.5 eV, has (+1/0) at 0.31 eV. That puts (+1/0) 1.17 eV below HSE06's conduction-band bottom.", "At a charge of 0, with one unpaired electron and 98% of the atoms' spin on one Ce, it has 4 As at 2.74 to 3.13 Å and 3 Ga at 3.31 Å, where Al had 4 As at 2.44 Å, and lies 1.1 Å off the site.", "The defect's own relaxation in DD-RSH-CAM gained 0.52 eV at +1 and 0.02 eV at 0.", "Where Ce has a partly filled d or f shell, its levels are less sure, since its starting structures and spins come from semilocal functionals, and a hybrid too can misplace such a shell. Spin–orbit coupling is left out, though it is strong in the f shell of Ce."]}, "run_times": ["HSE06 single point, with a search for lower states, in our DFT code (64 atoms): 180 s on 8 vCPUs (AMD EPYC).", "HSE06 relaxation, with a search for lower states, in our DFT code, 3 runs (64 atoms): 117 to 2,796 s each on 8 vCPUs (AMD EPYC, Intel Xeon).", "HSE06 band edges of the host in our DFT code, 2 runs (16 atoms): 17 to 40 s each on 16 vCPUs (AMD EPYC, Intel Xeon).", "HSE06 relaxation of the host's own cell in our DFT code (16 atoms): 37 s on 16 vCPUs (Intel Xeon).", "DD-RSH-CAM single point, with a search for lower states, in our DFT code (64 atoms): 259 s on 8 vCPUs (AMD EPYC).", "DD-RSH-CAM relaxation, with a search for lower states, in our DFT code, 3 runs (64 atoms): 169 to 7,970 s each on 8 vCPUs (AMD EPYC, Intel Xeon).", "DD-RSH-CAM band edges of the host in our DFT code (16 atoms): 20 s on 16 vCPUs (AMD EPYC).", "DD-RSH-CAM relaxation of the host's own cell in our DFT code (16 atoms): 61 s on 8 vCPUs (AMD EPYC).", "DD-RSH-CAM band edges of the host in our DFT code (16 atoms): 48 s on 8 vCPUs (AMD EPYC).", "HSE06 single point of a reference in our DFT code, 2 runs (1 atoms): 11 to 15 s each on 8 vCPUs (AMD EPYC).", "r²SCAN single point, with a search for lower states, in our DFT code, 3 runs (64 atoms): 52 to 700 s each on 8 vCPUs (AMD EPYC, Intel Xeon).", "r²SCAN single point of a reference in our DFT code, 2 runs (1 atoms): 2 to 6 s each on 8 vCPUs (AMD EPYC).", "G₀W₀ of the host in our DFT code (16 atoms): 36 s on 16 vCPUs (Intel Xeon).", "G₀W₀ of a doped supercell in our DFT code (64 atoms): 69 s on 16 vCPUs (AMD EPYC)."]}